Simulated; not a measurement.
{"formula": "Na4MgBr6", "space_group": "Cc", "property": "Bader charges", "method": {"name": "r²SCAN+rVV10, with Bader's analysis of the density", "program": "our DFT code", "known_error": "In our tests on over 100 crystals, our DFT code's and VASP's mean charges of an element differed by 0.01 e in the median, and by about 0.3 e at most, in perchlorates, where our DFT code's match a calculation with all the electrons."}, "notes": ["A Bader charge is not an oxidation state: in a salt it's usually smaller, and in an alloy it also counts how the atoms share the space.", "Our own script averages the atoms' charges, and gives any maximum of the density on a bond between two like atoms of a non-metal or metalloid to those atoms.", "The remaining notes are on the crystal's structure and ground state.", "The gap of a halide in r²SCAN+rVV10 is typically 25 to 35% too narrow, by our tests."], "caution": "The crystal's structure or ground state is in some doubt; see the notes after the results.", "values": {"mean_charges_e": {"Na": 0.88, "Mg": 1.69, "Br": -0.87}, "mean_basin_volumes_Å3": {"Na": 10.5, "Mg": 6.4, "Br": 47.0}}, "structure": {"cell": {"a": 12.876, "b": 7.777, "c": 14.042, "beta": 106.61}, "sites": [["Na", "4a", 0, 0.0813, 0], ["Na", "4a", 0.1391, 0.3368, 0.3137], ["Na", "4a", 0.2923, 0.2921, 0.6571], ["Na", "4a", 0.3498, 0.133, -0.0322], ["Mg", "4a", 0.0511, 0.2008, 0.726], ["Br", "4a", 0.0826, 0.465, 0.6328], ["Br", "4a", 0.1729, 0.0226, 0.1859], ["Br", "4a", 0.1238, 0.2946, 0.9011], ["Br", "4a", 0.3118, 0.2154, 0.4673], ["Br", "4a", 0.3651, 0.3681, 0.1268], ["Br", "4a", 0.4526, 0.3183, 0.848]], "relaxed_in": "r²SCAN+rVV10", "starting_structure": "a calculated one from the Alexandria database"}, "ground_state": {"method": "r²SCAN+rVV10", "program": "our DFT code", "energy_above_hull_meV_per_atom": 94, "magnetic_order": "none"}, "notes_on_the_results": {"notes": ["The basins leave out 2% of the cell, where the density is under 0.001 electrons per bohr³.", "The remaining notes are on the crystal's structure and ground state.", "The crystal's relaxation moved far from the starting structure."]}, "run_times": {"this_property": ["Our DFT code, r²SCAN+rVV10 single point with Bader charges (22 atoms, 64 k-points): 23 s on 16 vCPUs (Intel Xeon)."]}}